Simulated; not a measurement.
{"formula": "Fe3AlGe", "space_group": "R-3m", "property": "altermagnetism and spin splitting", "method": {"name": "r²SCAN", "program": "dft", "known_error": "Its classing of a given order agreed with a second analysis for all 137 antiferromagnets in our tests, so it is as sure as the calculated order and structure."}, "notes": ["The remaining notes are on the crystal's structure and ground state.", "r²SCAN puts the magnetic metals Cr, Fe and Co too low in energy beside many of their compounds, so one that has been made can seem unstable, most of all where that element is among its competing phases.", "r²SCAN can give a metal moments that are too large, or that the real one lacks, and can choose the wrong order."], "values": {"is_altermagnet": false, "largest_spin_moment_within_a_sphere_μB": 2.42, "best_other_order_less_best_altermagnet_meV_per_magnetic_atom": -306}, "structure": {"cell": {"a": 5.037, "c": 18.687}, "sites": [["Fe", "18h", 0.1659, 0.8341, 0.4417], ["Al", "6c", 0, 0, 0.1086], ["Ge", "6c", 0, 0, 0.3317]], "relaxed_in": "r²SCAN", "starting_structure": "a calculated one from the Alexandria database"}, "ground_state": {"method": "r²SCAN", "program": "dft", "energy_above_hull_meV_per_atom": 86, "magnetic_order": "antiferromagnetic"}, "notes_on_the_results": {"notes": ["In the calculated order, spins are parallel out to 3.64 Å, and opposed in all of the Fe–Fe pairs at 4.05 Å and in none at 4.36 Å. The real crystal's pattern can be another.", "It isn't an altermagnet, since a translation takes one spin's atoms to the other's, which makes the two spins' bands the same at every k-point. Of the orders that were searched, the best altermagnet lies 306 meV per Fe higher. That compares the best order of each sort on the structure and k-points of the search's rougher runs, and so leaves out what each gains by relaxing."]}}